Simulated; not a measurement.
{"formula": "As2Te3", "space_group": "C2/m", "property": "infrared spectrum", "method": {"name": "r²SCAN+rVV10, from the harmonic vibrations at Γ and the Born charges, with the response to a field in r²SCAN", "program": "dft", "known_error": "In our tests of r²SCAN on 200 measured infrared and Raman lines of 41 crystals, half of the frequencies were within 1.6% and nine in ten within 7%, soft ones worst, but no intensity was compared with a measurement."}, "notes": ["By symmetry, the optical modes are 10Ag + 5Bg, seen in Raman spectra alone; and 4Au + 8Bu, seen in infrared spectra alone.", "The lines are at their harmonic, transverse frequencies. Stability away from Γ wasn't calculated. Only some are described one by one, mostly the strongest. Intensities are areas, averaged over directions and for a mole of the formula as it's written. A relative one has the largest as 100, and is null where symmetry forbids the line. Brackets give the direction of the field that is absorbed. Only the main shares of the kinetic energy are given. A line with no motion named may still stretch bonds.", "The values leave out spin–orbit coupling.", "The remaining notes are on the crystal's structure and ground state.", "Without spin–orbit coupling, a narrow gap in r²SCAN+rVV10 of a compound of Sb, Te, Hg or Tl can be too wide as well as too narrow.", "With spin–orbit coupling a gap in r²SCAN+rVV10 is usually too narrow, so it needn't be nearer the real one than the gap without."], "caution": "Some of these results are doubtful; see the notes after them.", "values": {"infrared_active_lines": 12, "strongest_line_cm-1": null}, "structure": {"cell": {"a": 14.626, "b": 4.022, "c": 9.992, "beta": 94.76}, "sites": [["As", "4i", 0.1181, 0, 0.4388], ["As", "4i", 0.2951, 0, 0.8587], ["Te", "4i", 0.1284, 0, 0.9681], ["Te", "4i", 0.2787, 0, 0.336], ["Te", "4i", 0.4649, 0, 0.7119]], "relaxed_in": "r²SCAN+rVV10", "starting_structure": "a measured one from the Crystallography Open Database"}, "ground_state": {"method": "r²SCAN+rVV10", "program": "dft", "energy_above_hull_meV_per_atom": 0, "magnetic_order": "none"}, "notes_on_the_results": {"notes": ["The response to a field didn't converge with the k-points. The DFT code puts the error of ε∞ at 2. So the spectrum's numbers are only as calculated, and none but the number of lines counts as a value.", "Of the other modes, the infrared spectrum allows those at 59, 182 and 201 cm⁻¹, and forbids those at 41, 49, 49, 67, 69, 93, 102, 107, 108, 125, 132, 137, 180 and 188 cm⁻¹.", "The Born charges, as means over directions and each element's atoms, are 4.79 for As and −3.20 for Te."]}, "run_times": {"this_property": ["r²SCAN+rVV10 finite-difference Γ-point phonons with their ground state (10 atoms, 120 k-points): 11 min on 16 vCPUs (AMD EPYC).", "r²SCAN DFPT permittivity and Born charges with their ground state (10 atoms, 120 k-points, 864-point k-mesh for the field's response in a reduced basis): 17 min on 16 vCPUs (Intel Xeon).", "r²SCAN DFPT permittivity and Born charges with their ground state (10 atoms, 576 k-points, 3,744-point k-mesh for the field's response in a reduced basis): 48 min on 32 vCPUs (Intel Xeon).", "Together these used 33 vCPU-hours."]}}